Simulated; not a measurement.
{"formula": "C8HCsN4O2", "space_group": "P-1", "property": "Seebeck coefficient against doping and temperature", "of": {"carriers": "holes"}, "method": {"name": "Boltzmann equation at a constant relaxation time, on r²SCAN's bands with spin–orbit coupling and without rVV10", "program": "The DFT code and BoltzTraP2 26.3.1", "known_error": "In our only tests with gaps over 1 eV in r²SCAN, on three oxides and TiCoSb, whose gaps reach 2.2 eV, it fell short of all 14 measured coefficients, typically by a third. Our checks add no k-points between the lines that a note describes, so a value can occasionally be off by several times what they show, above all where many bands cross near an edge, as in a supercell."}, "notes": ["Each mass is that of one parabolic band with as many holes and the same conductivity or Seebeck coefficient.", "While one sign of carrier conducts, the coefficient depends on how the relaxation time changes with energy, and not on its length. The second set of values has scattering in proportion to the density of states, which in doped crystals missed measurements by more, nearly always falling short, and sometimes had the wrong sign.", "The highest power factor is sought among the dopings of 10¹⁷ to 10²¹ per cm³ that give the coefficient the carriers' own sign, and leave the Fermi level within 0.5 eV of the gap.", "Doping only moves the Fermi level in the static crystal's bands, which is crude at 10²¹ per cm³. Phonon drag and polarons are left out, and whether the crystal can be so doped or so heated isn't calculated.", "The remaining notes are on the crystal's structure and ground state.", "The gap in r²SCAN+rVV10 is typically 20 to 30% too narrow, by our tests."], "caution": "Some of these results are doubtful; see the notes after them.", "values": {"net_doping_per_cm3": [1e+18, 1e+19, 1e+20, 1e+21], "seebeck_coefficient_microvolt_per_K": {"300 K": [680, 481, 284, 102], "600 K": [740, 542, 344, 146], "900 K": [763, 565, 366, 164]}, "seebeck_coefficient_with_scattering_by_density_of_states_microvolt_per_K": {"300 K": [658, 460, 264, 92], "600 K": [735, 536, 339, 150], "900 K": [765, 567, 369, 170]}, "seebeck_coefficient_by_axis_microvolt_per_K": {"best conducting": {"300 K": [684, 486, 289, 106], "600 K": [744, 546, 347, 149], "900 K": [765, 567, 368, 165]}, "second": {"300 K": [634, 436, 237, 56], "600 K": [694, 495, 297, 104], "900 K": [736, 539, 341, 150]}, "third": {"300 K": [649, 450, 252, 46], "600 K": [691, 492, 293, 87], "900 K": [717, 519, 320, 122]}}, "conductivity_over_relaxation_time_1e18_per_ohm_m_s": {"300 K": [0.009, 0.09, 0.89, 7.9], "600 K": [0.0078, 0.077, 0.77, 7.1], "900 K": [0.0068, 0.068, 0.68, 6.3]}, "conductivity_over_relaxation_time_by_axis_1e18_per_ohm_m_s": {"best conducting": {"300 K": [0.024, 0.24, 2.4, 22], "600 K": [0.022, 0.21, 2.1, 20], "900 K": [0.019, 0.19, 1.9, 18]}, "second": {"300 K": [0.0021, 0.021, 0.2, 1.2], "600 K": [0.0012, 0.012, 0.12, 0.85], "900 K": [0.00089, 0.0089, 0.087, 0.71]}, "third": {"300 K": [0.00087, 0.0087, 0.083, 0.51], "600 K": [0.00055, 0.0054, 0.052, 0.36], "900 K": [0.00038, 0.0038, 0.037, 0.28]}}, "undoped_seebeck_coefficient_microvolt_per_K": {"900 K": 873}, "undoped_seebeck_coefficient_with_scattering_by_density_of_states_microvolt_per_K": {"900 K": 968}, "undoped_seebeck_coefficient_by_axis_microvolt_per_K": {"best conducting": {"900 K": 969}, "second": {"900 K": -120}, "third": {"900 K": 740}}, "undoped_conductivity_over_relaxation_time_1e18_per_ohm_m_s": {"900 K": 0.00016}, "undoped_conductivity_over_relaxation_time_by_axis_1e18_per_ohm_m_s": {"best conducting": {"900 K": 0.00043}, "second": {"900 K": 4e-05}, "third": {"900 K": 9.8e-06}}, "undoped_carriers_of_each_sign_per_cm3": {"900 K": 2.1e+16}, "fermi_level_below_the_valence_band_top_eV": {"300 K": [-0.15, -0.09, -0.03, 0.06], "600 K": [-0.34, -0.22, -0.1, 0.04], "900 K": [-0.55, -0.37, -0.19, 0.01]}, "conductivity_mass_in_electron_masses": {"300 K": [3.1, 3.1, 3.2, 3.6], "600 K": [3.6, 3.6, 3.7, 4.0], "900 K": [4.1, 4.1, 4.2, 4.5]}, "seebeck_mass_in_electron_masses": {"300 K": [4.2, 4.2, 4.2, 3.7], "600 K": [3.4, 3.4, 3.3, 2.9], "900 K": [2.7, 2.7, 2.7, 2.3]}, "highest_power_factor_over_relaxation_time_1e10_W_per_m_K2_s": {"300 K": 9.8, "600 K": 16, "900 K": 17}, "doping_at_that_power_factor_per_cm3": {"300 K": 4e+20, "600 K": 7e+20, "900 K": 7e+20}, "seebeck_coefficient_at_that_power_factor_microvolt_per_K": {"300 K": 164, "600 K": 182, "900 K": 191}, "gap_of_these_bands_eV": 1.77}, "structure": {"cell": {"a": 5.764, "b": 9.14, "c": 9.447, "alpha": 111.22, "beta": 89.5, "gamma": 101.67}, "sites": [["Cs", "2i", 0.1181, 0.2827, 0.0066], ["C", "2i", 0.2065, 0.3638, 0.456], ["C", "2i", 0.2571, 0.9293, 0.5864], ["C", "2i", 0.2931, 0.7377, 0.3568], ["C", "2i", 0.3514, 0.4683, 0.719], ["C", "2i", 0.3652, 0.3637, 0.5685], ["C", "2i", 0.4191, 0.0887, 0.2519], ["C", "2i", 0.446, 0.8552, 0.6095], ["C", "2i", 0.4753, 0.7378, 0.4712], ["O", "2i", 0.1843, 0.0422, 0.678], ["O", "2i", 0.2601, 0.6543, 0.2225], ["N", "2i", 0.0792, 0.3617, 0.3605], ["N", "2i", 0.171, 0.8529, 0.435], ["N", "2i", 0.3044, 0.0368, 0.1374], ["N", "2i", 0.3302, 0.5544, 0.8413], ["H", "2i", 0.0409, 0.8867, 0.3871]], "relaxed_in": "r²SCAN+rVV10", "starting_structure": "a measured one from the Crystallography Open Database"}, "ground_state": {"method": "r²SCAN+rVV10", "program": "dft", "energy_above_hull_meV_per_atom": 283, "magnetic_order": "none"}, "notes_on_the_results": {"notes": ["The bands have a gap of 1.77 eV, against a gap of 1.77 eV without spin–orbit coupling.", "Within 0.3 eV of their top, the valence bands have maxima at the zone-boundary point k = (0, 0.5, −0.5) (one valley) and at the zone-boundary point k = (0, 0, 0.5) (one valley, 0.06 eV lower). Here k is in the reciprocal axes of the conventional cell. Valleys with a barrier of under 15 meV between them count as one. Where two bands cross, the interpolation can make the crossing look like a valley.", "The sums count the calculated bands' states within 1.2 eV of the band edges, with BoltzTraP2's limit on the Fermi function's argument (fd._FD_XMAX) set to 60. For the second set, our script finds the mean squared velocity at each energy in bins of 0.005 meV, on up to eight randomly shifted k-meshes.", "BoltzTraP2 interpolated the bands from 316 k-points that symmetry leaves distinct, and misses further points near the edges by about 1 meV. The crystal's lattice planes lie up to 8.8 Å apart, so each k-point near a band edge was put on a line of 12 across the zone, at right angles to those planes. As a check, the sums were repeated with lines of half as many, and with a Fourier series that is smoother from one line to the next, each time with other random shifts. That changes the given tables of Seebeck coefficients and conductivities by 1% or less, with a coefficient's size taken as at least 86 μV/K and at most 500.", "The undoped values hang on the gap, and the coefficient above all on the assumption that electrons and holes have the same relaxation time. At 900 K they hold only for a perfect crystal, since a real one's defects can outnumber so few carriers. At 300 and 600 K so few carriers cross the gap that they aren't given.", "The values without an axis are for grains of all orientations side by side. In so low a symmetry the axes are the conductivity's principal ones, which are found anew at each doping and temperature. It can conduct under 5% as well along the second and along the third as it does at best, so the coefficient there is of little use."]}, "run_times": {"this_property": ["r²SCAN single point, 2 runs (32 atoms): 8 s (24 k-points) and 13 s (96 k-points) on 16 vCPUs (AMD EPYC).", "r²SCAN single point with band energies, 2 runs (32 atoms, 24 k-points): 17 s (bands at 44 k-points) and 20 s (bands at 117 k-points) on 16 vCPUs (AMD EPYC).", "r²SCAN+SOC single point with band energies, 2 runs (32 atoms, 24 k-points): 32 s (bands at 50 k-points) and 65 s (bands at 91 k-points) on 16 vCPUs (AMD EPYC).", "r²SCAN+SOC single point with band energies (32 atoms, 24 k-points, bands at 213 k-points): 2.0 min on 16 vCPUs (Intel Xeon).", "BoltzTraP2, band interpolation and Boltzmann transport, 3 runs (32 atoms, 4 bands): from 7 s (160 irreducible k-points) to 11 s (316 irreducible k-points) on 4 vCPUs (Intel Xeon), summing to 28 s.", "BoltzTraP2, band interpolation and search for valleys (32 atoms, 4 bands, 109 irreducible k-points): 2 s on 4 vCPUs (Intel Xeon).", "Together these used 75 vCPU-minutes."]}}